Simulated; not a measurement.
{"material": "amorphous Hf₃₂Ta₂₇Bi₂₄Zr₁₇ oxide", "family": "optical oxide films and glasses", "design": {"base": "Hf", "second": "Zr", "second_percent": 17, "third": "Bi", "third_percent": 24, "fourth": "Ta", "fourth_percent": 27}, "nominal_atomic_percent": {"Bi": 7.96, "Hf": 10.61, "O": 66.83, "Ta": 8.96, "Zr": 5.64}, "method": "The learned potential PET-MAD-S 1.6 cooled 6 melts of about 99 atoms (starting temperature 4400 to 4500 K) at 97 to 99 K/ps, with its pressure corrected to DFT's, to 45% of their starting temperature, and then to 300 K in a few ps. r²SCAN+rVV10 then relaxed each glass's atoms and volume at 0 K. Springs kept the hot anions from pairing. So fast a quench leaves more disorder than a real glass has, and the composition may really crystallise or unmix. VASP then calculated the cells in r²SCAN+rVV10 at one k-point, without spin. A cell counts as relaxed if no force is over 0.15 eV/Å. A learned potential proposes how the ions follow a strain or a field, and directions in which it slides are pinned. That can leave one cell's modulus a fifth too high. The moduli are Voigt's averages, an upper bound. Neighbours are counted within 1.32 times the cation's usual distance to its three nearest anions, and their means are over the cations. The mean bond length averages each kind of bond's median. The formation energy is from the elements' crystals and molecules, whose runs had their own cutoff and k-meshes, with no correction. The electrons' responses are plain r²SCAN's. ε∞ and the Born charges are from our DFT code, by perturbation theory on a 3×3×3 mesh, and the ions' part of κ from its r²SCAN+rVV10 forces at one k-point. For the charges and the ions' part, our DFT code first relaxed each cell's atoms and volume again, in r²SCAN+rVV10. ε∞, the other values and any relaxed structure shown are of the cells as VASP had relaxed them. The spectrum is VASP's, of independent electrons on a 2×2×2 mesh, with the empty bands raised by HSE06's shift. Tauc's line is fitted where α is 30,000 to 200,000 per cm, and no gap is given where it ends well below the cells' lowest transitions. The index is at 633 nm, from our DFT code's ε∞, with that spectrum's dispersion.", "check_against_measurements": {"summary": "Against measurements on dense films and bulk glasses of oxides and oxynitrides, this method's mean error, and its root-mean-square error in a change, were: density 1% low and 5% (45 cases); Young's modulus 18% low and 21% (29 cases); index 1% high and 3% (34 cases); dielectric constant κ 3% low and 37% (76 cases); Tauc gap 13% low and 23% (31 cases, and 1 with no value). Over amorphous materials of all sorts, they were 1% high and 2% for 50 bond lengths, and 1% high and 13% for 53 coordination numbers. No formation energy or thermal conductivity was compared. Those cases had ε∞, the Born charges and the forces from VASP, so the index and κ with our DFT code's haven't been compared with measurements.", "properties": {"density": {"bar": "met", "least_change_taken_as_resolved": "12%"}, "Young's modulus": {"bar": "missed, with an error in a change of 21% (23% among films), against a bar of 11% and 64% for predicting no change", "least_change_taken_as_resolved": "26%"}, "refractive index": {"bar": "missed, with an error in a change of 4.1% among films, against a bar of 3.5% and 19% for predicting no change", "least_change_taken_as_resolved": "7%"}, "dielectric constant κ": {"bar": "missed, with an error in a change of 37% (45% among films), against a bar of 15% and 90% for predicting no change", "least_change_taken_as_resolved": "57%"}, "Tauc gap": {"bar": "missed, with an error in a change of 23%, against a bar of 9% and 39% for predicting no change", "least_change_taken_as_resolved": "26%"}, "mean bond length": {"bar": "missed, with an error in a change of 2.7% among films, against a bar of 2% and 22% for predicting no change", "least_change_taken_as_resolved": "4%"}, "mean coordination number": {"bar": "missed, with an error in a change of 13% (15% among films), against a bar of 10% and 69% for predicting no change", "least_change_taken_as_resolved": "17%"}}}, "density_g_per_cm3": {"mean": 8.052, "standard_error": 0.055, "cells": 6}, "youngs_modulus_gpa": {"mean": 96.56, "standard_error": 4.017, "cells": 6}, "refractive_index": {"mean": 2.191, "standard_error": 0.012, "cells": 4}, "static_dielectric_constant": {"mean": 21.055, "standard_error": 0.8, "cells": 4}, "tauc_gap_ev": {"mean": 4.31, "standard_error": 0.049, "cells": 4}, "mean_coordination": {"mean": 5.959, "standard_error": 0.063, "cells": 6}, "mean_bond_length_angstrom": {"mean": 2.122, "standard_error": 0.004, "cells": 6}, "formation_energy_ev_per_atom": {"mean": -3.023, "standard_error": 0.022, "cells": 6}, "reuss_lower_bound_on_youngs_modulus_gpa": 87.199, "neighbours": {"Bi": {"O": {"number": 5.511, "median_distance_angstrom": 2.316}}, "Hf": {"O": {"number": 6.206, "median_distance_angstrom": 2.1}}, "O": {"Bi": {"number": 0.652, "median_distance_angstrom": 2.316}, "Hf": {"number": 0.985, "median_distance_angstrom": 2.1}, "Ta": {"number": 0.771, "median_distance_angstrom": 1.974}, "Zr": {"number": 0.549, "median_distance_angstrom": 2.139}}, "Ta": {"O": {"number": 5.774, "median_distance_angstrom": 1.974}}, "Zr": {"O": {"number": 6.412, "median_distance_angstrom": 2.139}}}, "spectrum": {"note": "Near and below the gap it includes the defect states that so fast a quench leaves.", "photon_energy_ev": [3.3, 3.8, 4.3, 4.8, 5.3, 5.8, 6.3, 6.8, 7.3], "epsilon_2": [0.0, 0.0, 0.029, 0.456, 1.583, 3.016, 4.551, 5.956, 6.335]}, "notes_on_the_results": {"remarks": ["HSE06's highest filled and lowest empty levels at Γ, which may be a defect's, lie 4.53, 4.18, 3.97, 4.22 eV apart in the cells. It puts the six levels on each side of the gap 0.90 eV further apart, on average, than r²SCAN does.", "The cells' own indices are 2.222, 2.176, 2.194, 2.172, and those cells' mean density is 8.058 g/cm³."]}, "run_times": ["r²SCAN response to a field in our DFT code, 8 runs (99 to 100 atoms): 40 to 49 s each on one H100.", "r²SCAN+rVV10 relaxation in our DFT code, 4 runs (99 to 100 atoms): 90 to 115 s each on 8 vCPUs (AMD EPYC).", "r²SCAN+rVV10 force constants in our DFT code, along moves proposed by the learned potential PET-MAD-S 1.6, 4 runs (99 to 100 atoms): 196 to 255 s each on 8 vCPUs (AMD EPYC)."]}